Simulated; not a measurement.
{"formula": "ZnSO4·7H2O", "space_group": "P2_12_12_1", "property": "the elastic constants, and the bulk, shear and Young's moduli", "method": {"name": "small strains, starting from the crystal as relaxed in rev-vdW-DF2", "program": "VASP 6.6.1", "run_in": "rev-vdW-DF2", "as_run": ["VASP strained the relaxed crystal, in rev-vdW-DF2."], "in_general": "The cell is strained slightly along each independent direction, its atoms are relaxed, and the elastic constants are read from the stresses, in the ground state's own method and magnetic order. The moduli are Hill's means for a dense polycrystal at 0 K. They say how a perfect crystal gives at first, and nothing of when it yields or breaks. Our DFT code, VASP or ABINIT gives the forces and stresses, and our own scripts fit the constants to them. Outside our DFT code they also relax the atoms, and they correct VASP's stress for its cutoff.", "caveats": ["The moduli of chains, molecules or separate atoms can depend strongly on how dispersion forces are treated. In our tests on seven such crystals, rVV10 multiplied r²SCAN's bulk modulus by 1.0 to 2.1, most in a noble gas and least in those with hydrogen bonds."]}, "notes": ["VASP strained the relaxed crystal, in rev-vdW-DF2.", "The moduli of chains, molecules or separate atoms can depend strongly on how dispersion forces are treated. In our tests on seven such crystals, rVV10 multiplied r²SCAN's bulk modulus by 1.0 to 2.1, most in a noble gas and least in those with hydrogen bonds."], "structure": {"cell": {"a": 6.703, "b": 11.858, "c": 12.011}, "sites": [["Zn", "4a", 0.0392, 0.083, 0.3954], ["H", "4a", -0.0151, 0.5159, 0.3663], ["H", "4a", 0.0147, 0.897, 0.5262], ["H", "4a", 0.0256, 0.6378, 0.8867], ["H", "4a", 0.0498, 0.5665, 0.4826], ["H", "4a", 0.1018, 0.2679, 0.2765], ["H", "4a", 0.1339, 0.766, 0.1984], ["H", "4a", 0.0915, 0.9049, -0.0039], ["H", "4a", 0.228, 0.5826, 0.9382], ["H", "4a", 0.1653, 0.7784, 0.9644], ["H", "4a", 0.1976, 0.8794, 0.4448], ["H", "4a", 0.1861, 0.4207, 0.7253], ["H", "4a", 0.1977, 0.9194, 0.7224], ["H", "4a", 0.2427, 0.5445, 0.6808], ["H", "4a", 0.2552, 0.9528, 0.2463], ["S", "4a", 0.002, 0.2219, 0.8247], ["O", "4a", -0.0013, 0.2444, 0.3312], ["O", "4a", 0.0165, 0.3483, 0.8256], ["O", "4a", 0.0636, 0.4992, 0.4346], ["O", "4a", 0.0717, 0.1755, 0.9327], ["O", "4a", 0.0665, 0.9185, 0.4523], ["O", "4a", 0.1099, 0.6319, 0.9544], ["O", "4a", 0.1318, 0.177, 0.7313], ["O", "4a", 0.2078, 0.6866, 0.6961], ["O", "4a", 0.1909, 0.0287, 0.2424], ["O", "4a", 0.1892, 0.8599, 0.952], ["O", "4a", 0.2407, 0.5378, 0.167]], "relaxed_in": "rev-vdW-DF2", "starting_structure": "a measured one from the Crystallography Open Database"}, "values": {"bulk_modulus_in_GPa": 28, "shear_modulus_in_GPa": 12, "Young's_modulus_in_GPa": 31}, "notes_on_the_results": {"notes": ["Elastic constants in GPa (atoms relaxed under strains of about 1%, x along a and y in the plane of a and b): C₁₁ = 40.8, C₁₂ = 22.5, C₁₃ = 22.2, C₂₂ = 44.7, C₂₃ = 21.0, C₃₃ = 36.5, C₄₄ = 12.2, C₅₅ = 11.2, C₆₆ = 19.0.", "A polycrystal, by Hill's mean: bulk modulus 28.0 GPa, shear modulus 11.8 GPa, Young's modulus 31.1 GPa, Poisson's ratio 0.32."]}, "run_times": {"this_calculation": ["The learned potential PET-OMat, finite-difference Hessian to precondition DFT's relaxation, 7 runs (108 atoms): 79 s to 2.5 min each on 4 vCPUs (AMD EPYC), summing to 16 min.", "VASP, rev-vdW-DF2 relaxation in a fixed cell for the elastic constants, 7 runs (108 atoms, 24 k-points): from 25 min (2 steps) to 94 min (6 steps) on 32 vCPUs, summing to 8.4 h.", "Together these used 269 vCPU-hours."]}}